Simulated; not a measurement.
{"material": "Hf0.5Zr0.5O2, as a (011) film at -2% biaxial strain", "series": ["Hf0.5Zr0.5O2, in a cell of 32 formula units, as a film at -2% strain: the film's plane changes", "Hf0.5Zr0.5O2, in a cell of 32 formula units, as a (011) film: the strain changes", "Fluorite oxides, in a cell of 32 formula units, as a (011) film at -2% strain: the host changes"], "method": "Plane-wave PAW DFT in our DFT code, with static nuclei, in a neutral periodic cell of 32 formula units, Hf16Zr16O64. Structures were searched with the learned potential PET-MAD, which also proposed the steps, and relaxed on r²SCAN+rVV10's forces at the k-point (¼, ¼, ¼). Values in r²SCAN, PBEsol and LDA are each relaxed again in that functional, on its own lattice, and HSE06's are single points on the r²SCAN+rVV10 structures. Energies, gaps and charges are taken on four k-points that include Γ, after a search for lower electronic states, which also tries spin in the main method, and in the others if the gap is narrow. A gap is between the last filled and the first empty level there, a defect's included. The smooth cutoff is centred at 570 eV, or 510 eV in HSE06. The film is a bulk cell with no surfaces, whose plane is held at this strain from the same composition's stress-free polar phase (positive is tensile). It can stretch and shear out of that plane. The polar phase's long axis is a, its polar and spacer layers alternate along b, and its polar axis is c. Space groups are those of the pure oxides. The starting state was tested for a plateau by relaxing its atoms further, towards 0.001 eV/Å, and then its cell if they moved, and any fall of over 0.5 meV per formula unit was kept. The reversed states and any minimum on a route weren't tested so. The cations are in one fixed quasi-random arrangement. Coordinations are Hoppe's effective ones, with their weighted bond lengths. Uniform reversal is a climbing elastic band on which the rows of anions along c are held in step, as is the ions' net shift along a and b. The atoms are otherwise free. A barrier is its top over the starting state. That top wasn't tested for a second unstable direction, so a lower way may lie beside it. The polarisation is half the charge that a reversal moves along c, by Berry phases. Those phases, and the images' and the reversed state's energies, are at (¼, ¼, ¼). The steepest slope is the field along c at which the band's own path would run downhill throughout. Nothing is relaxed in a field, so it only estimates the intrinsic coercive field. Real films switch by nuclei and moving walls, at lower fields. The free path holds no atoms, and its barrier depends on the cell's size. It was searched with PET-MAD, on which its way between the saddles rests. The other methods have only the saddle that is highest in the main one.", "known_errors": ["The checks against measurements give mean differences, for r²SCAN+rVV10 unless another method is named. Our marks were set beforehand. A value's is in brackets, and changes between compositions or stresses have to be within 50% of their size, with 80% going the right way.", "The polarisation by the tetragonal route, against spontaneous ones inferred from Y-doped HfO2 films: 12% off on 3 values (mark 20%). This met our marks.", "That polarisation, against √3 times the remanent one of (111) HfO2 films with Ce, Y or Zr: 2.1 times as large on 5 values (mark 20%); the changes are 46% off; 2 of 2 go the right way. This missed our marks. A remanent value counts only the part of a film that is polar and switches.", "The steepest slope of a uniform reversal's energy against its polarisation, on the route where it's least, against the coercive fields along c of (111) HfO2 films with Ce, Y or Zr: 7.7 times as large on 5 values (mark 50%). This missed our marks. Films switch by nuclei and moving walls.", "Barriers have no measured values. Other dopants weren't checked, nor the effects of vacancies or strain.", "VASP's r²SCAN+rVV10 differs by 4% on 22 barriers (of 74 meV per formula unit on average).", "In undoped crystals, on 24 barriers (of 106 meV per formula unit on average), the differences from the RPA are 5% for r²SCAN+rVV10, 7% for r²SCAN, 5% for PBEsol, 9% for LDA and 12% for HSE06.", "The free path is searched twice, the second time harder, and the lower sound one is kept. ", "Our DFT code warns that the Berry phases' mesh is coarse, but 2×2×4 k-points changed 15 polarisations by 0.3% at most.", "Another quasi-random arrangement of the dopants changed 48 uniform barriers by 11% on average, and 37 meV per formula unit at most."], "doubts": ["Some of these results are doubtful; see the notes after them."], "starting_state": {"r²SCAN+rVV10": {"a_b_c_A": [5.145, 5.047, 5.054], "angles_deg": [87.8, 90.0, 90.0], "volume_per_cation_site_A3": 32.79, "by_element": {"Hf": {"coordination": 6.8, "bond_A": 2.12, "bader_charge_e": 2.73}, "Zr": {"coordination": 6.8, "bond_A": 2.133, "bader_charge_e": 2.69}, "O": {"coordination": 3.4, "bond_A": 2.125, "bader_charge_e": -1.35}}, "mean_anion_shifts_from_fluorite_A": {"tetragonal_along_a": 0.342, "polar_along_c": 0.296, "antipolar_along_c": 0.285}, "mean_stress_in_the_plane_GPa": -7.9}, "gap_eV": {"r²SCAN+rVV10": 4.57, "HSE06": 5.7}}, "uniform_reversal": {"by the tetragonal structure": {"motion": "The threefold oxygens go back through their fluorite sites, and the same layers end polar.", "barrier_meV_per_formula_unit": {"r²SCAN+rVV10": 57.5, "PBEsol": 53.2, "LDA": 51.1, "HSE06": 52.0}, "polarisation_uC_per_cm2": {"r²SCAN+rVV10": 57.9, "r²SCAN": 56.4, "PBEsol": 58.4, "LDA": 60.1}, "steepest_slope_as_a_field_there_and_back_MV_per_cm": {"r²SCAN+rVV10": [13.7, 14.5], "PBEsol": [13.0, 13.5], "LDA": [13.0, 13.8]}, "reversed_state's_energy_meV_per_formula_unit": {"r²SCAN+rVV10": 1.8, "r²SCAN": 1.9, "PBEsol": 1.7, "LDA": 1.9}, "no_field": "In r²SCAN the band takes another way, or is too irregular for one.", "r²SCAN+rVV10": {"tetragonal_minimum": "yes", "polarisation_normal_to_the_film_uC_per_cm2": 41.7, "anions'_mean_travel_against_the_cations_A": 0.597, "effective_charge_of_an_anion_over_that_travel_e": -1.98, "images": {"charge_switched_uC_per_cm2": [0.0, 6.9, 13.8, 21.4, 30.7, 41.8, 57.5, 73.9, 85.9, 94.2, 101.9, 108.9, 115.9], "energy_meV_per_formula_unit": [0.0, 8.5, 27.1, 45.5, 53.4, 47.0, 38.8, 48.6, 57.5, 50.3, 31.3, 11.1, 1.8], "largest_force_left_eV_per_A": 0.03}}, "top": {"r²SCAN+rVV10": {"a_b_c_A": [5.145, 5.06, 5.066], "angles_deg": [87.5, 90.2, 90.2], "volume_per_cation_site_A3": 32.94, "by_element": {"Hf": {"coordination": 6.5, "bond_A": 2.116, "bader_charge_e": 2.73}, "Zr": {"coordination": 6.5, "bond_A": 2.132, "bader_charge_e": 2.7}, "O": {"coordination": 3.3, "bond_A": 2.123, "bader_charge_e": -1.36}}, "mean_anion_shifts_from_fluorite_A": {"tetragonal_along_a": 0.281, "polar_along_c": -0.136, "antipolar_along_c": -0.087}, "mean_stress_in_the_plane_GPa": -7.0}, "gap_eV": {"r²SCAN+rVV10": 4.79, "HSE06": 5.96}}}, "with the layers changing roles": {"motion": "The spacer layers turn polar as the polar ones turn into spacers. Halfway is the Pbcn structure, or the tetragonal one where the antipolar shift vanishes.", "barrier_meV_per_formula_unit": {"r²SCAN+rVV10": 52.8, "r²SCAN": 52.3, "PBEsol": 49.3, "LDA": 45.8, "HSE06": 47.9}, "polarisation_uC_per_cm2": {"r²SCAN+rVV10": 57.5, "r²SCAN": 56.0, "PBEsol": 58.0, "LDA": 59.7}, "steepest_slope_as_a_field_there_and_back_MV_per_cm": {"r²SCAN+rVV10": [13.1, 13.1], "r²SCAN": [12.7, 12.8], "PBEsol": [12.3, 12.3], "LDA": [12.4, 12.4]}, "reversed_state's_energy_meV_per_formula_unit": {"r²SCAN+rVV10": -0.1, "r²SCAN": -0.1, "PBEsol": -0.1, "LDA": -0.1}, "antipolar_shift_near_halfway_A": {"r²SCAN+rVV10": 0.0, "r²SCAN": 0.01, "PBEsol": 0.0, "LDA": 0.0}, "r²SCAN+rVV10": {"polarisation_normal_to_the_film_uC_per_cm2": 41.4, "anions'_mean_travel_against_the_cations_A": 0.593, "effective_charge_of_an_anion_over_that_travel_e": -1.98, "images": {"charge_switched_uC_per_cm2": [0.0, 13.0, 30.6, 37.4, 46.2, 53.8, 58.5, 62.8, 70.3, 77.9, 84.4, 101.7, 114.9], "energy_meV_per_formula_unit": [0.0, 24.8, 52.8, 49.9, 42.9, 39.4, 39.0, 39.8, 43.8, 50.0, 52.7, 25.5, -0.1], "largest_force_left_eV_per_A": 0.02}}, "top": {"r²SCAN+rVV10": {"a_b_c_A": [5.145, 5.062, 5.068], "angles_deg": [87.4, 90.0, 90.0], "volume_per_cation_site_A3": 32.96, "by_element": {"Hf": {"coordination": 6.5, "bond_A": 2.118, "bader_charge_e": 2.73}, "Zr": {"coordination": 6.6, "bond_A": 2.135, "bader_charge_e": 2.7}, "O": {"coordination": 3.3, "bond_A": 2.126, "bader_charge_e": -1.36}}, "mean_anion_shifts_from_fluorite_A": {"tetragonal_along_a": 0.278, "polar_along_c": 0.128, "antipolar_along_c": 0.081}, "mean_stress_in_the_plane_GPa": -6.3}, "gap_eV": {"r²SCAN+rVV10": 4.77, "HSE06": 5.94}}}, "across the cation planes": {"motion": "The threefold oxygens go on through a plane of cations, by the Pbcm structure. That moves charge the opposite way to the other two routes.", "barrier_meV_per_formula_unit": {"r²SCAN+rVV10": 138.3, "r²SCAN": 151.9, "PBEsol": 139.8, "LDA": 136.1, "HSE06": 166.6}, "polarisation_uC_per_cm2": {"r²SCAN+rVV10": 65.6, "r²SCAN": 66.5, "PBEsol": 65.4, "LDA": 65.6}, "steepest_slope_as_a_field_there_and_back_MV_per_cm": {"r²SCAN+rVV10": [18.6, 18.2], "r²SCAN": [19.6, 19.1], "PBEsol": [19.8, 19.6], "LDA": [19.5, 19.6]}, "reversed_state's_energy_meV_per_formula_unit": {"r²SCAN+rVV10": 1.8, "r²SCAN": 1.9, "PBEsol": 1.7, "LDA": 1.9}, "r²SCAN+rVV10": {"polarisation_normal_to_the_film_uC_per_cm2": 47.2, "anions'_mean_travel_against_the_cations_A": 0.666, "effective_charge_of_an_anion_over_that_travel_e": -2.01, "images": {"charge_switched_uC_per_cm2": [0.0, 6.6, 15.0, 25.2, 36.1, 47.1, 58.5, 72.2, 83.8, 94.7, 105.6, 115.9, 124.5, 131.2], "energy_meV_per_formula_unit": [0.0, 6.1, 27.0, 62.7, 102.4, 129.4, 136.6, 137.9, 129.9, 104.2, 66.0, 29.8, 8.0, 1.8], "largest_force_left_eV_per_A": 0.06}}, "top": {"r²SCAN+rVV10": {"a_b_c_A": [5.145, 5.007, 5.003], "angles_deg": [88.8, 90.0, 90.0], "volume_per_cation_site_A3": 32.22, "by_element": {"Hf": {"coordination": 6.4, "bond_A": 2.114, "bader_charge_e": 2.72}, "Zr": {"coordination": 6.4, "bond_A": 2.127, "bader_charge_e": 2.68}, "O": {"coordination": 3.2, "bond_A": 2.112, "bader_charge_e": -1.35}}, "mean_anion_shifts_from_fluorite_A": {"tetragonal_along_a": 0.389, "polar_along_c": 0.655, "antipolar_along_c": 0.652}, "mean_stress_in_the_plane_GPa": -5.2}, "gap_eV": {"r²SCAN+rVV10": 4.43, "HSE06": 5.57}}}}, "easiest_uniform_route": {"r²SCAN+rVV10": "with the layers changing roles", "PBEsol": "with the layers changing roles", "LDA": "with the layers changing roles", "HSE06": "with the layers changing roles"}, "lowest_free_path_found": {"search": "PET-MAD relaxed 14 paths, towards 3 reversed states. The one that was kept, by its r²SCAN+rVV10 top, began as the route across the cation planes, taken by single rows of oxygen. It has 7 high summits in PET-MAD, of which r²SCAN+rVV10 refined 2.", "barrier_meV_per_formula_unit": {"r²SCAN+rVV10": 21.9, "r²SCAN": 23.2, "PBEsol": 21.8, "LDA": 22.8, "HSE06": 24.9}, "PET-MAD": {"deepest_well_on_the_way_under_both_polar_states_meV_per_formula_unit": 35}, "r²SCAN+rVV10": {"barrier_eV_per_cell": 0.7, "barrier_over_the_lowest_uniform_one": 0.41, "rows_of_oxygen_at_the_top": {"under a fifth of the way": 7, "on their way": 1, "over four fifths of the way": 0}}, "top": {"r²SCAN+rVV10": {"a_b_c_A": [5.145, 5.052, 5.067], "angles_deg": [87.6, 90.0, 90.0], "volume_per_cation_site_A3": 32.9, "by_element": {"Hf": {"coordination": 6.7, "bond_A": 2.119, "bader_charge_e": 2.73}, "Zr": {"coordination": 6.7, "bond_A": 2.133, "bader_charge_e": 2.69}, "O": {"coordination": 3.4, "bond_A": 2.123, "bader_charge_e": -1.35}}, "mean_anion_shifts_from_fluorite_A": {"tetragonal_along_a": 0.344, "polar_along_c": 0.355, "antipolar_along_c": 0.349}, "mean_stress_in_the_plane_GPa": -6.0}, "gap_eV": {"r²SCAN+rVV10": 4.62, "HSE06": 5.76}}}, "changes": {"from": "Hf0.5Zr0.5O2, as a (011) film at 0% biaxial strain", "the barrier to uniform reversal by the tetragonal structure, in meV per formula unit": {"r²SCAN+rVV10": -6.2, "PBEsol": -7.9, "LDA": -9.1, "HSE06": -9.0, "methods_agree_on_the_sign": "yes among these, but there is no value in r²SCAN"}, "the barrier to uniform reversal with the layers changing roles, in meV per formula unit": {"r²SCAN+rVV10": -10.8, "r²SCAN": -10.0, "PBEsol": -11.8, "LDA": -14.2, "HSE06": -13.1, "methods_agree_on_the_sign": "yes"}, "the barrier to uniform reversal across the cation planes, in meV per formula unit": {"r²SCAN+rVV10": -12.7, "r²SCAN": -11.8, "PBEsol": -15.2, "LDA": -16.6, "HSE06": -16.5, "methods_agree_on_the_sign": "yes"}, "the barrier on the lowest free path found, in meV per formula unit": {"r²SCAN+rVV10": -34.5, "r²SCAN": -37.9, "PBEsol": -34.2, "LDA": -33.0, "methods_agree_on_the_sign": "yes"}, "the polarisation that reverses by the tetragonal structure, in μC/cm²": {"r²SCAN+rVV10": 4.1, "r²SCAN": 4.4, "PBEsol": 3.9, "LDA": 3.5, "methods_agree_on_the_sign": "yes"}, "the polarisation that reverses across the cation planes, in μC/cm²": {"r²SCAN+rVV10": -1.7, "r²SCAN": -2.0, "PBEsol": -1.5, "LDA": -1.1, "methods_agree_on_the_sign": "yes"}}, "r²SCAN+rVV10_structure_at_the_top_with_the_layers_changing_roles": {"cell_A": [[10.291, 0.0, 0.0], [-0.006, 10.121, 0.209], [-0.006, 0.243, 10.133]], "fractional_positions": {"Hf": "0.0046 0.0033 0.0116; 0.0046 0.0042 0.5105; 0.9917 0.2470 0.7589; 0.0052 0.5057 0.5106; 0.9917 0.7474 0.2608; 0.2589 0.2478 0.5104; 0.2598 0.7476 0.5103; 0.4928 0.2487 0.2606; 0.4913 0.2491 0.7615; 0.5041 0.5036 0.0107; 0.5052 0.5047 0.5107; 0.4926 0.7468 0.2593; 0.7446 0.0041 0.7609; 0.7587 0.2468 0.0094; 0.7569 0.2475 0.5103; 0.7584 0.7476 0.0099", "Zr": "0.9924 0.2481 0.2621; 0.0030 0.5017 0.0117; 0.9932 0.7489 0.7614; 0.2467 0.0018 0.2626; 0.2449 0.0046 0.7615; 0.2557 0.2485 0.0121; 0.2467 0.5024 0.2627; 0.2451 0.5036 0.7616; 0.2552 0.7478 0.0120; 0.5044 0.0042 0.0116; 0.5043 0.0042 0.5114; 0.4929 0.7489 0.7624; 0.7459 0.0035 0.2612; 0.7452 0.5038 0.2613; 0.7456 0.5017 0.7617; 0.7575 0.7485 0.5118", "O": "0.1436 0.1308 0.1395; 0.1070 0.1348 0.3907; 0.1432 0.1385 0.6399; 0.1041 0.1341 0.8895; 0.0939 0.3863 0.1566; 0.1566 0.3897 0.4098; 0.0877 0.3931 0.6599; 0.1569 0.3892 0.9078; 0.1431 0.6322 0.1410; 0.1072 0.6362 0.3900; 0.1447 0.6372 0.6390; 0.1055 0.6334 0.8903; 0.0923 0.8865 0.1565; 0.1586 0.8905 0.4106; 0.0900 0.8934 0.6587; 0.1559 0.8893 0.9071; 0.3968 0.1174 0.1429; 0.3546 0.1190 0.3914; 0.3958 0.1193 0.6415; 0.3536 0.1201 0.8915; 0.3409 0.3622 0.1562; 0.4095 0.3646 0.4051; 0.3376 0.3624 0.6553; 0.4091 0.3658 0.9040; 0.3967 0.6163 0.1412; 0.3555 0.6182 0.3911; 0.3967 0.6182 0.6402; 0.3540 0.6187 0.8920; 0.3406 0.8613 0.1567; 0.4107 0.8631 0.4044; 0.3393 0.8643 0.6541; 0.4076 0.8658 0.9049; 0.6443 0.1377 0.1402; 0.6064 0.1370 0.3903; 0.6438 0.1356 0.6404; 0.6064 0.1348 0.8890; 0.5907 0.3920 0.1585; 0.6574 0.3906 0.4088; 0.5890 0.3901 0.6574; 0.6566 0.3881 0.9085; 0.6436 0.6375 0.1402; 0.6062 0.6356 0.3897; 0.6440 0.6338 0.6398; 0.6062 0.6337 0.8910; 0.5912 0.8915 0.1595; 0.6588 0.8916 0.4093; 0.5923 0.8906 0.6582; 0.6573 0.8882 0.9069; 0.8964 0.1177 0.1404; 0.8545 0.1185 0.3921; 0.8955 0.1158 0.6411; 0.8534 0.1157 0.8912; 0.8402 0.3644 0.1526; 0.9085 0.3652 0.4057; 0.8371 0.3593 0.6565; 0.9090 0.3616 0.9038; 0.8958 0.6184 0.1415; 0.8555 0.6188 0.3916; 0.8968 0.6161 0.6416; 0.8532 0.6170 0.8921; 0.8394 0.8623 0.1555; 0.9111 0.8651 0.4040; 0.8391 0.8631 0.6569; 0.9095 0.8625 0.9078"}}, "notes_on_the_results": {"doubts": ["In r²SCAN the band by the tetragonal structure settled on another way than in r²SCAN+rVV10, so its top (64.8 meV per formula unit) isn't counted as this route's barrier.", "In PET-MAD the free path passes through a structure 35 meV per formula unit below both polar states. The barrier that is given counts from the start, and the climb out of that structure is larger."]}, "run_times": ["tighter r²SCAN+rVV10 relaxations of the phases in our DFT code, 6 runs (96 atoms): 58 to 124 s each on 8 vCPUs (AMD EPYC 9755, Intel Xeon).", "one route's r²SCAN+rVV10 relaxations and elastic bands in our DFT code, with starts and steps from PET-MAD, 3 runs (96 atoms): 603 to 1,729 s each on 8 vCPUs (AMD EPYC 9755).", "a search for paths with PET-MAD, and its r²SCAN+rVV10 saddles in our DFT code, 2 runs (96 atoms): 939 to 1,441 s each on 16 vCPUs (AMD EPYC 9755, Intel Xeon 6975P-C).", "r²SCAN+rVV10 single points in our DFT code, with a search for lower electronic states and Bader charges (96 atoms): 1,751 s on 8 vCPUs (AMD EPYC 9755).", "the phases, bands and saddle relaxed again in r²SCAN, in our DFT code, with steps from PET-MAD (96 atoms): 4,085 s on 8 vCPUs (Intel Xeon 6975P-C).", "tighter r²SCAN relaxations of the phases in our DFT code (96 atoms): 314 s on 8 vCPUs (AMD EPYC 9755).", "r²SCAN single points in our DFT code, with a search for lower electronic states (96 atoms): 788 s on 8 vCPUs (AMD EPYC 9755).", "the phases, bands and saddle relaxed again in PBEsol, in our DFT code, with steps from PET-MAD (96 atoms): 1,576 s on 8 vCPUs (AMD EPYC 9755).", "tighter PBEsol relaxations of the phases in our DFT code (96 atoms): 199 s on 8 vCPUs (AMD EPYC 9755).", "PBEsol single points in our DFT code, with a search for lower electronic states (96 atoms): 181 s on 8 vCPUs (AMD EPYC 9755).", "the phases, bands and saddle relaxed again in LDA, in our DFT code, with steps from PET-MAD (96 atoms): 1,607 s on 8 vCPUs (AMD EPYC 9755).", "tighter LDA relaxations of the phases in our DFT code (96 atoms): 165 s on 8 vCPUs (AMD EPYC 9755).", "LDA single points in our DFT code, with a search for lower electronic states (96 atoms): 233 s on 8 vCPUs (AMD EPYC 9755).", "HSE06 single points in our DFT code, with a search for lower electronic states (96 atoms): 71 s on one H100.", "r²SCAN+rVV10 single points in our DFT code, with a search for lower electronic states and Berry phases (96 atoms): 2,815 s on 8 vCPUs (AMD EPYC 9755).", "r²SCAN single points in our DFT code, with a search for lower electronic states and Berry phases (96 atoms): 2,499 s on 8 vCPUs (AMD EPYC 9755).", "PBEsol single points in our DFT code, with a search for lower electronic states and Berry phases (96 atoms): 780 s on 8 vCPUs (Intel Xeon 6975P-C).", "LDA single points in our DFT code, with a search for lower electronic states and Berry phases (96 atoms): 523 s on 8 vCPUs (AMD EPYC 9755)."]}